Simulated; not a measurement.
{"formula": "Eu(SH)I", "space_group": "P6_3mc", "property": "effective masses", "method": {"name": "r²SCAN+rVV10 without spin–orbit coupling or phonons, as the bare bands' conductivity masses, averaged over each edge's carriers at 300 K", "program": "The DFT code and BoltzTraP2 26.3.1", "known_error": "We have no test on magnets or on bands as narrow as its holes', whose masses depend strongly on the functional, and whose real carriers often hop as small polarons."}, "notes": ["A carrier's mass is the harmonic mean over directions.", "The distance to the next band is the least at one k-point, among the states within 0.1 eV of the edge.", "A density-of-states mass is that of one band with both spins which would hold as many carriers.", "Spin–orbit coupling on its heavy atoms can change the masses markedly.", "The moments are held in their order, which a real crystal may have lost at 300 K. Another order, even of nearly the same energy, can halve or double a heavy mass.", "r²SCAN+rVV10 puts europium's filled 4f states too high, so the holes here may be theirs where a real crystal's aren't.", "Coordinates of k are in the reciprocal axes of the conventional cell.", "The remaining notes are on the crystal's structure and ground state.", "r²SCAN can make the volume of a compound of divalent Eu 5% too small.", "r²SCAN puts europium's filled 4f states too high, so the real gap may be much wider than r²SCAN's.", "With spin–orbit coupling a gap in r²SCAN+rVV10 is usually too narrow, so it needn't be nearer the real one than the gap without.", "r²SCAN+rVV10 can choose the wrong magnetic order, or give one to a crystal that really has none."], "caution": "Some of these results are doubtful; see the notes after them.", "structure": {"cell": {"a": 4.808, "c": 11.178}, "sites": [["Eu", "2b", "1/3", "2/3", 0], ["H", "2a", 0, 0, 0.1936], ["S", "2a", 0, 0, 0.0735], ["I", "2b", "1/3", "2/3", 0.3212]], "relaxed_in": "r²SCAN+rVV10", "starting_structure": "a calculated one, made by putting other elements into a structure from the Materials Project or the Crystallography Open Database and relaxing it with the learned potential PET-OMat"}, "values": {"electron_mass_mₑ": 0.67, "electron_masses_by_direction_mₑ": {"in the ab plane": 0.62, "along c": 0.8}, "electron_density_of_states_mass_mₑ": 0.93, "effective_density_of_conduction_states_at_300_K_per_cm3": 2.3e+19, "conduction_bottom_at": "M", "distance_to_the_next_conduction_band_of_its_spin_eV": 0.66, "distance_to_the_conduction_bottom_of_the_other_spin_eV": 0.32, "hole_mass_mₑ": 37, "hole_masses_by_direction_mₑ": {"in the ab plane": 33, "along c": 49}, "hole_density_of_states_mass_mₑ": 27, "effective_density_of_valence_states_at_300_K_per_cm3": 3.5e+21, "valence_top_at": "near k = (0.23, 0.23, 0)", "distance_to_the_next_valence_band_of_its_spin_eV": 0.0, "distance_to_the_valence_top_of_the_other_spin_eV": 2.96}, "ground_state": {"method": "r²SCAN+rVV10", "program": "dft", "energy_above_hull_meV_per_atom": 31, "magnetic_order": "ferromagnetic"}, "notes_on_the_results": {"notes": ["The gap of these bands, 0.90 eV, is well under HSE06's, 2.88, so their edges may be other states than the real ones, or have other shapes."]}, "run_times": {"this_property": ["r²SCAN+rVV10 single point with band energies, 5 runs (8 atoms, 256 k-points, spin-polarised): from 14 s (bands at 145 k-points) to 42 s (bands at 320 k-points) on 16 vCPUs, summing to 2.4 min.", "r²SCAN+rVV10 single point with band energies, 2 runs (8 atoms, 256 k-points, spin-polarised): 30 s (bands at 1 k-point) and 50 s (bands at 12 k-points) on 4 vCPUs (Intel Xeon).", "BoltzTraP2, band interpolation and Boltzmann transport (8 atoms, 17 bands, 281 irreducible k-points): 37 s on 4 vCPUs (AMD EPYC).", "Together these used 46 vCPU-minutes."]}}